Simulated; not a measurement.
{"molecule": "SiI(OMe)3", "what": "The cross section and rate for the ionisation of iodotrimethoxysilane by electrons, with its polarisability, in the gas", "formula": "C3H9IO3Si", "ligands": {"OMe": "methoxo"}, "about": "Each species is calculated as one molecule in vacuum, in its lowest form found. Molecules are chosen to fill series, and some have never been made.", "series": ["The ions of Si(OMe)3X, in the gas", "The ions of SiIX3, in the gas", "The ions of SiI₄₋ₙ(OMe)ₙ, in the gas", "The ions of SiI(OMe)ₙ, in the gas"], "method": {"structure": "The lowest form found of the neutral, a singlet, from starts that the learned potential OrbMol-v2 proposed. It was relaxed in ωB97X-D3(BJ), in PySCF.", "cross_section": "The binary-encounter-Bethe (BEB) model of Kim and Rudd (Phys. Rev. A 50, 3954), a formula with no fitted constant, on the binding and kinetic energies of Hartree–Fock orbitals from PySCF 2.15.1. Those are in def2-TZVP. The level with the largest share (92%) of the orbital that ωB97X-D3(BJ)'s ion lacks is moved to ωB97M-V's vertical ionisation energy, as is any that lies above that, and the others keep Hartree–Fock's energies, which are often too deep. The rates depend strongly on those levels, so they're rougher than the peak. It's the total over all the ions that a collision gives, but leaves out excitation followed by autoionisation. Orbitals of like energies are listed together. Atoms beyond Ne have that basis uncontracted, and SBKJC core potentials, after Huo and Kim (Chem. Phys. Lett. 319, 576). Ionisation from those cores is left out.", "on_G₀W₀'s_levels": "The same sum, on ωB97X-D3(BJ)'s orbitals in that basis, with their binding energies from PySCF's G₀W₀ (density-fitted, by analytic continuation), and with no level moved. Each estimates a band of the photoelectron spectrum, without spin–orbit coupling, though beyond about 20 eV a real band often breaks up into satellites. Levels that DFT puts deeper than 40 eV only keep DFT's energies, and are marked so. A level's make-up is Löwdin's, in the free atoms' orbitals.", "dipole_and_polarisability": "ωB97M-V without its VV10 term, in PySCF, with all electrons in x2c-TZVPPall and diffuse functions. The polarisability is the electronic part alone, from the dipole in small static fields."}, "checks_against_measurements": ["On 13 measured peak cross sections of main-group molecules (etchants, CO2 and halides of Si, Ga, Ge and Sn), BEB on Hartree–Fock's levels is off by a mean of 1.54 Å² (20.6%), and it misses the limits that were set beforehand (20% in values, 50% in their differences, and 85% of those with the right sign). Its mean signed error is -9.8%, and its largest is 3.71 Å². Its differences between related molecules are 38% off, and 10 of the 11 that are clearly not zero have the right sign. On those 13, BEB on G₀W₀'s levels is off by 22.7%, and misses the limits too. On 7 more (alcohols, oxides of nitrogen and C2H2), which are too few to judge, the two are off by 12.5% and 20.6%, or 16.1% and 19.5% with a rough value for SiMe4.", "The rates, and the cross sections away from the peak, aren't checked.", "On 240 measured photoelectron bands up to 20 eV, of 50 small closed-shell molecules with no metal (matched in order), G₀W₀ is off by a mean of 0.24 eV (1.6%) and at most 1.0 eV, which passes the limit of 3% that was set beforehand. On 58 measured first bands of closed shells, many with heavy atoms, G₀W₀ is off by a mean of 0.15 eV (1.3%) and at most 0.5 eV, which passes the limit of 3% that was set beforehand. Radicals' aren't checked.", "On 16 measured polarisabilities (of hydrides, halides, three metallocenes and OsO4), ωB97M-V is off by a mean of 0.31 Å³ (3.6%), which passes the limit of 6% that was set beforehand, as do its trends. It had no case like this one, so this counts as unchecked."], "vertical_ionisation_energy_eV": {"ωB97M-V": 9.5, "PBE0-D3(BJ)": 9.37, "r²SCAN-D4": 9.12, "B2GP-PLYP-D3(BJ)": 9.5, "CCSD(T)": 9.56}, "Hartree–Fock_orbitals_[binding_eV,kinetic_eV,electrons]": [[10.2, 14.6, 4, "moved to the ionisation energy"], [11.6, 31.3, 2], [12.8, 50.5, 4], [13.4, 48.0, 6], [14.3, 32.0, 2], [16.6, 39.1, 2], [16.8, 44.2, 4], [17.5, 37.2, 6], [18.4, 42.8, 4], [19.8, 41.4, 2], [24.4, 11.9, 2], [25.3, 42.3, 4], [25.9, 38.7, 2], [36.9, 70.8, 4], [37.8, 65.6, 2], [307.1, 436.0, 6], [559.6, 794.3, 6]], "BEB_cross_section_Å²": {"10 eV": 0.223, "12 eV": 1.17, "15 eV": 3.15, "20 eV": 7.03, "30 eV": 13.2, "50 eV": 18.4, "70 eV": 19.6, "100 eV": 19.2, "200 eV": 15.4, "500 eV": 9.12, "1000 eV": 5.55}, "its_peak": {"eV": 76, "Å²": 19.7}, "BEB_rate_coefficient_for_Maxwellian_electrons_m³_per_s": {"kT = 2 eV": {"value": 5.8e-16, "with_the_methods'_highest_and_lowest_ionisation_energies": [5.7e-16, 7.2e-16]}, "kT = 3 eV": {"value": 4.4e-15, "with_the_methods'_highest_and_lowest_ionisation_energies": [4.3e-15, 5e-15]}, "kT = 5 eV": {"value": 2.7e-14, "with_the_methods'_highest_and_lowest_ionisation_energies": [2.6e-14, 2.9e-14]}, "kT = 10 eV": {"value": 1.3e-13, "with_the_methods'_highest_and_lowest_ionisation_energies": [1.3e-13, 1.4e-13]}}, "on_G₀W₀'s_levels": {"G₀W₀_levels_[binding_eV,kinetic_eV,electrons,make-up]": [[9.8, 17.1, 4, "91% I 5p"], [10.8, 39.5, 2, "43% O 2p, 42% I 5p"], [11.5, 52.3, 4, "65% O 2p"], [11.9, 53.9, 2, "64% O 2p"], [12.2, 50.6, 4, "55% O 2p, 21% H 1s"], [13.4, 27.9, 2, "25% C 2p, 23% I 5p"], [15.4, 36.7, 2, "47% C 2p, 24% O 2p"], [15.6, 41.8, 4, "40% C 2p, 36% O 2p"], [16.0, 35.5, 4, "44% C 2p, 31% O 2p"], [16.1, 34.8, 2, "36% O 2p, 33% C 2p"], [16.9, 43.1, 4, "47% O 2p, 29% C 2p"], [18.2, 41.4, 2, "39% O 2p, 22% C 2p"], [21.3, 17.1, 2, "68% I 5s"], [22.7, 44.4, 4, "38% C 2s, 31% H 1s"], [23.0, 34.7, 2, "30% C 2s, 23% O 2p"], [31.3, 71.2, 4, "67% O 2s"], [32.1, 65.1, 2, "64% O 2s"], [281.0, 435.6, 6, "99% C 1s", "DFT's"], [523.2, 793.8, 6, "100% O 1s", "DFT's"]], "BEB_cross_section_Å²": {"10 eV": 0.067, "12 eV": 1.03, "15 eV": 3.45, "20 eV": 8.09, "30 eV": 15.0, "50 eV": 20.6, "70 eV": 21.9, "100 eV": 21.3, "200 eV": 17.0, "500 eV": 10.0, "1000 eV": 6.08}, "its_peak": {"eV": 74, "Å²": 21.9}, "BEB_rate_coefficient_for_Maxwellian_electrons_m³_per_s": {"kT = 2 eV": 5.7e-16, "kT = 3 eV": 4.6e-15, "kT = 5 eV": 3e-14, "kT = 10 eV": 1.5e-13}, "agreement": "Its first level, at 9.82 eV, is 1% above ωB97M-V's vertical ionisation energy without its spin–orbit shift. Its peak is 11% above that on Hartree–Fock's levels, and its rate at kT = 3 eV is 6% above theirs."}, "in_ωB97M-V": {"dipole_moment_D": 0.37, "mean_polarisability_Å³": 15.7}, "atoms_in_ωB97X-D3(BJ)_Å": "Si 0.000 0.000 0.000; I -1.279 1.360 1.566; C 0.079 1.896 -1.904; O -0.232 0.571 -1.495; H 1.157 2.096 -1.798; H -0.484 2.633 -1.308; H -0.203 2.000 -2.962; C -1.851 -1.942 -0.160; O -0.516 -1.529 0.099; H -1.908 -3.028 -0.001; H -2.137 -1.714 -1.199; H -2.555 -1.442 0.525; C 2.098 -0.312 1.651; O 1.566 0.088 0.395; H 3.180 -0.122 1.637; H 1.922 -1.386 1.827; H 1.642 0.266 2.471", "run_times": ["ωB97X-D3(BJ) relaxations of a neutral species, with its vibrations, and its single points in four functionals and with spin–orbit coupling, and its ions at that structure, its Hartree–Fock orbitals and its dipole in small fields, in PySCF (17 atoms): 941 s on 8 vCPUs (AMD EPYC).", "ωB97X-D3(BJ) single points of a neutral and its cation, with the neutral's Hartree–Fock orbitals and G0W0 levels, in PySCF (17 atoms): 186 s on 8 vCPUs (AMD EPYC)."]}